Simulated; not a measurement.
{"formula": "NH4NaSO4·2H2O", "space_group": "P2_12_12_1", "property": "Bader charges", "method": {"name": "r²SCAN+rVV10, with Bader's analysis of the density", "program": "our DFT code", "known_error": "In our tests on over 100 crystals, our DFT code's and VASP's mean charges of an element differed by 0.01 e in the median, and by about 0.3 e at most, in perchlorates, where our DFT code's match a calculation with all the electrons."}, "notes": ["Sites are numbered by element in the order of the structure's list, and are given only where an element's atoms differ by 0.05 e or more.", "A Bader charge is not an oxidation state: in a salt it's usually smaller, and in an alloy it also counts how the atoms share the space.", "Our own script averages the atoms' charges, and gives any maximum of the density on a bond between two like atoms of a non-metal or metalloid to those atoms.", "The remaining notes are on the crystal's structure and ground state.", "The gap in r²SCAN+rVV10 is typically 20 to 30% too narrow, by our tests."], "structure": {"cell": {"a": 6.193, "b": 8.011, "c": 12.637}, "sites": [["Na", "4a", 0.0813, 0.2315, 0.4873], ["N", "4a", 0.1362, 0.1451, 0.1568], ["H", "4a", -0.0011, 0.7203, 0.3418], ["H", "4a", 0.1267, 0.6001, 0.824], ["H", "4a", 0.1385, 0.077, 0.0876], ["H", "4a", 0.1407, 0.0665, 0.2215], ["H", "4a", 0.1601, 0.4724, 0.9133], ["H", "4a", 0.2066, 0.7675, 0.1981], ["H", "4a", 0.2324, 0.4066, 0.6527], ["H", "4a", 0.2339, 0.7746, 0.6578], ["S", "4a", 0.1235, 0.1071, 0.884], ["O", "4a", 0.0731, 0.5828, 0.6828], ["O", "4a", 0.1088, 0.2668, 0.9403], ["O", "4a", 0.1406, 0.9677, 0.9607], ["O", "4a", 0.1718, 0.592, 0.8977], ["O", "4a", 0.1833, 0.8939, 0.3133], ["O", "4a", 0.1955, 0.6985, 0.1347]], "relaxed_in": "r²SCAN+rVV10", "starting_structure": "a calculated one from the Materials Project"}, "values": {"mean_charges_e": {"Na": 0.9, "N": -1.2, "H": 0.57, "S": 4.07, "O": -1.38}, "charges_of_unlike_sites_e": {"H1": 0.51, "H2": 0.62, "H3": 0.51, "H4": 0.51, "H5": 0.64, "H6": 0.62, "H7": 0.63, "H8": 0.51, "O1": -1.43, "O2": -1.43, "O3": -1.45, "O4": -1.29, "O5": -1.43, "O6": -1.29}, "mean_basin_volumes_Å3": {"Na": 8.4, "N": 16.6, "H": 2.1, "S": 3.6, "O": 18.3}}, "ground_state": {"method": "r²SCAN+rVV10", "program": "our DFT code", "energy_above_hull_meV_per_atom": 1, "magnetic_order": "none"}, "run_times": {"this_property": ["Our DFT code, r²SCAN+rVV10 single point with Bader charges (68 atoms, 72 k-points): 59 s on 16 vCPUs (AMD EPYC)."]}}